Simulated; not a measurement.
{"formula": "HgS", "space_group": "P3_221", "property": "phonon-limited carrier mobility", "of": {"carriers": "holes"}, "method": {"name": "An attempt at the iterated Boltzmann equation with all phonons and electron–phonon matrix elements in PBEsol at the structure given, dipoles and quadrupoles included, on bands that our own script fitted to HSE06's, with spin–orbit coupling in the bands but not in the permittivities", "program": "ABINIT 10.8.3, and our DFT code for HSE06's bands"}, "notes": ["The remaining notes are on the crystal's structure and ground state.", "The gap in r²SCAN+rVV10 is typically 20 to 30% too narrow, by our tests."], "caution": "Some of these results are doubtful; see the notes after them.", "structure": {"cell": {"a": 4.161, "c": 9.533}, "sites": [["Hg", "3a", 0.277, 0, "2/3"], ["S", "3b", 0.5075, 0, "1/6"]], "relaxed_in": "r²SCAN+rVV10", "starting_structure": "a measured one from the Crystallography Open Database"}, "values": {"drift_mobility_300K_cm2_per_V_s": null}, "measured": ["The measured electronic permittivity is 8.4, along c, by optical measurement below the gap (quoted by Cardona et al., arXiv:1007.2210, 2010).", "The measured electronic permittivity is 6.9, in the basal plane, by optical measurement below the gap (quoted by Cardona et al., arXiv:1007.2210, 2010)."], "ground_state": {"method": "r²SCAN+rVV10", "program": "our DFT code", "energy_above_hull_meV_per_atom": 0, "magnetic_order": "none"}, "notes_on_the_results": {"notes": ["No value is given, since our fit of PBEsol's bands to HSE06's misses some of HSE06's levels near the edge by too much. The valleys that are named are PBEsol's, so their places and number may be wrong, above all if it inverts the bands.", "The run's numbers follow all the same, and may be far off. Its mobility at 300 K came out at 7.2 cm²/(V s) as a mean over directions, with 8.4 in the basal plane and 4.8 along c.", "The holes lie in two valleys near k = (0, 0, 0.33) in the cell's reciprocal vectors. The valleys' places and number are PBEsol's.", "Averaged over the holes at 300 K, their conductivity mass is 1.70 mₑ as a mean over directions and their density-of-states mass, for all the valleys together, 3.31 mₑ. The mobility and that conductivity mass imply that they lose their momentum every 7 fs.", "With PBEsol's gap widened by 0.93 eV, and without spin–orbit coupling, the electronic permittivity is 7.5 and the static one 19.8 as a mean over directions. The difference between their inverses, 0.083, and the polar phonons' energy set how strongly those of long wavelength scatter. The highest phonon has 43 meV. At shorter wavelengths the scattering keeps more of PBEsol's own screening.", "With a third as many wavevectors for the carriers, the mobility is 4% higher.", "The holes are scattered so strongly that they may be trapped as polarons and hop. Their mobility would then be far lower than this."], "on_the_method": {"known_error": "It leaves out defects, dopants, polarons and two-phonon scattering, and our tests, in which ten mobilities came out 0.7 to 3.2 times those measured, had no run that failed a check, as this one did."}}, "run_times": {"this_property": ["ABINIT, PBEsol search for band valleys with its ground state (6 atoms, bands with spin–orbit coupling): 8.1 min on 32 vCPUs (AMD EPYC).", "ABINIT, PBEsol DFPT electron–phonon coupling with its ground state and iterative Boltzmann mobilities (6 atoms, 48-point q-mesh, k-meshes up to 34×34×8 near the band edge, bands with spin–orbit coupling): 78 min on 60 vCPUs (AMD EPYC)."]}}